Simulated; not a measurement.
{"formula": "Mg5CdS6", "space_group": "C2/m", "property": "lattice thermal conductivity", "of": {"temperature_K": 600}, "method": {"name": "the phonons' Boltzmann equation with three-phonon, four-phonon and isotope scattering, and wave-like tunnelling between branches, on forces from r²SCAN", "program": "The DFT code, phono3py 4.13 and FourPhonon 1.3, with our own scripts for the force constants", "known_error": "In our test of r²SCAN near 300 K on 7 crystals with such strongly damped phonons, it was typically a factor of 1.4 from the measured value, and mostly too low."}, "notes": ["Mg and Cd are ordered here on sites with like surroundings, over which a real sample may mix them at random. The conductivity is the ordered model's. Scattering by disorder is left out, so the disordered alloy's may be several times lower, above all where it mixes unlike masses.", "The conductivity is a mean over directions, for the perfect lattice as it is at 0 K, whether or not that survives to this temperature.", "The force constants were fitted to the forces in 118 randomly displaced supercells, with Born charges found by perturbation theory with r²SCAN.", "The strongest bonds set the cubic forces' share, which says little of a loosely held atom.", "The carriers' medians are weighted by the heat that each mode carries, and that of the free path needn't be the product of the other two. These medians follow whichever modes still carry the heat, so more scattering can raise them.", "Branches are counted from the lowest at each wavevector.", "The phonons' mesh has 810 wavevectors, and a listed mode's share of the heat is that of all its equivalent wavevectors together. The modes nearest Γ also stand for the longer waves that the mesh misses, so their shares, and those of the lowest frequencies, depend on the mesh. The four-phonon rates are sampled at random, so the lifetime and share of a mode that is scattered mostly that way can be far off.", "Tunnelling between branches is in the conductivity, and is left out of the shares of the heat and of the medians.", "The grains' walls are taken to scatter every phonon. The values by axis within one grain have the bulk crystal's tunnelling.", "This cell is nearly made up of copies of a smaller one, whose branches it folds together, so tunnelling's share isn't settled. In our test, on structures that a learned potential relaxed and with its forces, practically pure MgO, Si and AlN in cells of 16 to 64 atoms got 11 to 25% less conductivity than in their own cells, and up to 22% of it counted as tunnelling, against under 1%.", "An element's sites are numbered in the order in which the structure lists them.", "Wavevectors q are in the reciprocal axes of the conventional cell.", "The remaining notes are on the crystal's structure and ground state.", "The gap in r²SCAN is typically 20 to 30% too narrow, by our tests."], "caution": "Some of these results are doubtful; see the notes after them.", "values": {"conductivity_W_per_m_K": 2.4, "conductivity_by_axis_W_per_m_K": {"a": 2.4, "b": 2.4, "c": 2.5}, "principal_conductivities_W_per_m_K": [2.3, 2.4, 2.6], "isotopically_pure_conductivity_W_per_m_K": 2.4, "conductivity_in_100_nm_grains_W_per_m_K": 1.9, "conductivity_by_axis_within_one_100_nm_grain_W_per_m_K": {"a": 1.9, "b": 1.9, "c": 2.0}, "frequency_below_which_heat_is_carried_in_100_nm_grains_cm-1": {"50%": 122, "90%": 259}, "percent_of_heat_by_the_lowest_three_branches_in_100_nm_grains": 48, "lattice_thermal_diffusivity_mm2_per_s": 1.1, "isochoric_heat_capacity_MJ_per_m3_K": 2.23, "heat_carriers": {"median_free_path_nm": 11, "median_speed_km_per_s": 3.5, "median_lifetime_ps": 3.3, "percent_of_heat_capacity_that_carries_half_the_heat": 0.43}, "frequency_below_which_heat_is_carried_cm-1": {"50%": 57, "90%": 235}, "percent_of_heat_by_frequency_cm-1": {"0 to 50": 43, "50 to 100": 19, "100 to 150": 10, "150 to 200": 12, "200 to 250": 7, "250 to 300": 4, "over 300": 4}, "percent_of_heat_by_branch": {"1": 16, "2": 29, "3": 17, "4": 2, "5": 2, "6": 5, "7 to 36": 29}, "modes_that_carry_the_most_heat": [{"branch": 2, "at": "q = (0, 1/5, 0)", "equivalent_wavevectors": 2, "frequency_cm-1": 24, "speed_km_per_s": 3.9, "lifetime_ps": 81, "percent_of_heat": 6.7}, {"branch": 1, "at": "q = (1/9, 0, −1/9)", "equivalent_wavevectors": 2, "frequency_cm-1": 28, "speed_km_per_s": 3.8, "lifetime_ps": 75, "percent_of_heat": 5.7}, {"branch": 2, "at": "q = (1/9, 0, −1/9)", "equivalent_wavevectors": 2, "frequency_cm-1": 28, "speed_km_per_s": 3.8, "lifetime_ps": 65, "percent_of_heat": 4.9}, {"branch": 2, "at": "q = (0, 1/5, 1/9)", "equivalent_wavevectors": 4, "frequency_cm-1": 34, "speed_km_per_s": 3.8, "lifetime_ps": 35, "percent_of_heat": 4.3}, {"branch": 3, "at": "q = (1/9, 0, 0)", "equivalent_wavevectors": 2, "frequency_cm-1": 41, "speed_km_per_s": 6.5, "lifetime_ps": 17, "percent_of_heat": 3.7}, {"branch": 3, "at": "q = (0, 0, 1/9)", "equivalent_wavevectors": 2, "frequency_cm-1": 41, "speed_km_per_s": 6.5, "lifetime_ps": 17, "percent_of_heat": 3.6}, {"branch": 3, "at": "q = (0, 1/5, 0)", "equivalent_wavevectors": 2, "frequency_cm-1": 40, "speed_km_per_s": 6.4, "lifetime_ps": 9.6, "percent_of_heat": 2.1}, {"branch": 2, "at": "q = (1/9, 1/5, 0)", "equivalent_wavevectors": 4, "frequency_cm-1": 34, "speed_km_per_s": 3.7, "lifetime_ps": 15, "percent_of_heat": 1.9}], "heat_capacity_weighted_anharmonic_linewidth_percent_of_frequency": 6.1, "that_linewidth_without_four_phonon_scattering_percent": 3.8, "cubic_forces_at_classical_thermal_displacements_percent_of_harmonic": 28, "four_phonon_percent_of_heat_carrying_phonons_scattering": 20, "tunnelling_percent_of_conductivity": null}, "structure": {"cell": {"a": 6.436, "b": 11.143, "c": 6.434, "beta": 109.52}, "sites": [["Mg", "2a", 0, 0, 0], ["Mg", "4g", 0, 0.3349, 0], ["Mg", "4h", 0, 0.1674, 0.5], ["Cd", "2d", 0, 0.5, 0.5], ["S", "4i", 0.244, 0, 0.7561], ["S", "8j", 0.2448, 0.1704, 0.2466]], "relaxed_in": "r²SCAN", "starting_structure": "a calculated one from the Alexandria database"}, "ground_state": {"method": "r²SCAN", "program": "dft", "energy_above_hull_meV_per_atom": 26, "magnetic_order": "none"}, "notes_on_the_results": {"notes": ["The direction of the lowest principal value lies 24° from the normal to b and c.", "The conductivity would be 23% higher without four-phonon scattering, and unchanged in the relaxation-time approximation.", "Our own correction for the longest sound waves, which phono3py's mesh samples poorly, gives 11% of the conductivity.", "Tunnelling isn't calculated again for the mean values without four-phonon scattering, with one isotope of each element and in grains, but is held at 0.78 W/(m K).", "By the fitted force constants, the lowest optical mode at Γ is 102 cm⁻¹, moving the atoms mostly along c, with 66% of its kinetic energy on Cd, 20% on S (11% on S2) and 14% on Mg (12% on Mg3); and the lowest mode of the waves that double the cell, at q = (1/2, 1/2, 1/2), is 78 cm⁻¹, with 84% of its kinetic energy on Cd.", "At 600 K its phonons are strongly damped. Heat then also shifts their frequencies, which is left out, and can change the value by a third or more.", "A separate calculation of its harmonic spectrum, by frozen waves, found no imaginary mode at its own wavevectors."]}, "run_times": {"this_property": ["Drawing of randomly displaced supercells: 2 s on 4 vCPUs (AMD EPYC).", "r²SCAN single point, 100 runs: from 6 s (36 atoms, 12 k-points) to 31 s (60 atoms, 12 k-points) on 16 vCPUs (AMD EPYC), summing to 22 min.", "r²SCAN single point, 22 runs: from 16 s (36 atoms, 2×2×2 k-mesh) to 22 s (48 atoms, 6 k-points) on 4 vCPUs (AMD EPYC), summing to 7.0 min.", "r²SCAN DFPT permittivity and Born charges with their ground state (12 atoms, 80 k-points, further k-points of its own for the field's response): 27 s on 16 vCPUs (AMD EPYC).", "phono3py and FourPhonon, phonon Boltzmann transport with three-phonon scattering and randomly sampled four-phonon processes, after a fit of force constants to given forces (12 atoms, 810 three-phonon q-points): 5.0 min on 16 vCPUs (AMD EPYC).", "Together these used 7.8 vCPU-hours."]}}